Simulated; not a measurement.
{"property": "capture of carriers at a defect's level", "host": "α-quartz SiO₂", "formula": "SiO2", "space_group": "P3_221", "defect": "Be on a site of Si", "symbol": "Be_Si", "level": "(-1/-2)", "series": ["Capture at the levels of Be_Si in α-quartz SiO₂", "Capture at the (-1/-2) level of Be_Si in α-quartz SiO₂, alone and with a neighbouring defect", "Capture at the (-1/-2) level of defects on a site of Si in α-quartz SiO₂", "Capture at the (-1/-2) level of Be on a cation's site, in several hosts"], "method": "Every value is calculated by DFT, and not measured, in our plane-wave PAW DFT code. Each is under its method's name: the screened hybrid HSE06; DD-r²SCAN, which is r²SCAN with a share of 1/ε∞ = 0.417 of unscreened exact exchange; the middle-range hybrid HISS; or plain r²SCAN, whose gap is too narrow. The cell has 144 sites, on r²SCAN's lattice, with one mean-value k-point and smooth cutoffs centred on 510 eV (HSE06 and HISS) and 540 eV (DD-r²SCAN and r²SCAN). Each charge's start came from a search of many sites, shapes and spins in r²SCAN and HSE06. HSE06 relaxed those starts. To find two states that a downhill path joins, one charge's structure is then given the other charge and relaxed. Each method relaxed both states at those spins, and followed each along the line through the minima, with closed shells kept unpolarised. Lower electronic states were searched for at both minima's structures, and not at the other points. The points take a looser SCF tolerance than the default, which moved a test's energy by under 0.2 meV. Where the carrier leaves its orbital on the defect, the difference of the two curves is extended as a straight line. Levels have Kumagai and Oba's correction (Phys. Rev. B 89, 195205), and count from that method's own band edges. The ions beyond the cell are added, as a second vibration that a point charge displaces, to the relaxation energies, Huang–Rhys factors, light, barriers and cross-sections. Cross-sections follow Alkauskas, Yan and Van de Walle (Phys. Rev. B 90, 075202), on each method's anharmonic curves. All take HSE06's electron–phonon coupling with the bands within 26 meV of the edge, uncorrected for the cell's charge, and a point charge's Sommerfeld factor at HSE06's harmonic mean mass. That analysis is by our own code. There is no spin–orbit coupling, dispersion term, vibrational entropy or narrowing of the gap by vibrations.", "lab_check": {"result": "This kind missed most of the marks that were set before it was compared with measurements. Only its levels passed. The figures are HSE06's, mostly for Si, Ge and GaN, and no gate oxide or silicon nitride was checked.", "levels": "Passed in HSE06 and DD-r²SCAN, and missed in the other two. 55 of 57 were found, and missed by 0.13 eV on average (10% of the gap), and by up to 0.67. DD-r²SCAN's missed by 0.13, HISS's by 0.18 and r²SCAN's by 0.28. Differences within a host missed by 0.14 eV, which is 90% of their mean size, though those over 0.2 eV had the right sign in 93% of pairs. The only three in oxides (Ga₂O₃ and ZnO) were all about 0.4 eV too shallow (34 to 71% of their depth). HSE06's gaps of GaN and AlN are 8% too narrow, and the other hybrids' 5 to 16% too wide. Oxides' gaps may be further off.", "relaxation_energies": "Missed. 20 were too large by 0.17 eV on average (53% of the measured mean), as an offset and not a factor, and the other hybrids' were larger still. In GaN about 0.07 eV of that comes from how the measured ones are defined. Changes within a host were good to 28%, and those over 0.1 eV had the right sign in 96% of pairs. Ten phonon energies were 37% too low, largely as they leave out the ions beyond the cell.", "light": "Missed. All 16 energies were too low, by 0.45 eV on average (17%; DD-r²SCAN's missed by 12% and HISS's by 11%) and by up to 1.3 in ZnO, though changes over 0.2 eV within a host all had the right sign. Ten widths in GaN were within 11% on average, but their order was unreliable.", "cross_sections": "Missed badly. 30 of 44 got a value. The 16 that release under three times their relaxation energy were off by a median factor of 10, and by up to 10⁵. The other 14 were off by a median factor of about 6,000, and by up to 10¹⁰ or more, nearly all too low, as were all 7 at attractive centres.", "barriers": "Missed. The cross-sections' own had a value for only 11, which missed by 0.02 eV on average, or as much as their size. Of the 16 classical barriers on the curves, 8 were under 0.1 eV, and the rest were 0.12 to 2.3 eV. So a high barrier or a small cross-section here doesn't show that the real capture is slow."}, "known_error": "A random sample, of 69 levels of 25 defects, was repeated in HSE06 in a cell about twice as large, at one k-point. In gaps over 2 eV the levels moved by 0.3% of the gap on average, the relaxation energies by 1.5% of their mean and the barriers by 5% of theirs. In narrower gaps those were 1.3%, 7% and 27%, the last mostly in a few cases. Cross-sections typically moved under twofold, but at worst by over 10⁵ (in Ge). By the later, fuller set of those repeats, about one in nine distances between the minima, and one in seven Huang–Rhys factors, moved by 10% or more. Searching 26 crossings in all coordinates changed their barriers by about 20% of their mean, and lowered 5 by over 0.1 eV. In a small cell, VASP's HSE06 repeated 172 sums of the two relaxation energies to 0.3% of their mean in the wider gaps, and to 0.5% in the narrower. In one more it ended in another electronic state, and was 55% higher. A barrier that rests on an extended curve is rough. Searching 47 defects again, with three times the random moves, found a state that was over 0.1 eV lower at 5 of their 154 stable charges (3%), all in oxides.", "definitions": "Q is the mass-weighted distance along the straight line from the higher charge's minimum (x = 0) to the lower's (x = 1). A charge's relaxation energy is its energy at the other's structure above its own minimum. Its phonon energy is from the cell's curvature along Q about that minimum, and its Huang–Rhys factor counts the phonons in its relaxation. A barrier on the curves is the least classical energy at which the two states meet, with the carrier at its band's edge. Tunnelling or a crossing off the line can make a real activation energy far lower, and a repulsive centre's field adds to it. Marcus's is (released − λ)²/4λ, for the mean relaxation energy λ, where the two are within twofold. A capture is inverted if it releases more than the final charge's relaxation energy. Light's energies are vertical ones, between the level and that band's edge. They're given where they lie in the gap and both charges keep the carrier on the defect, and don't show that it glows. A width is at half height, for a Gaussian. It takes one vibration along the line for all those in the cell, and so is narrower than they would give wherever soft and stiff ones both take part. A cross-section is for direct capture by many phonons alone, into one final structure, and is the coefficient over √(3kT/m), with the density-of-states mass. It leaves out capture through excited or hydrogen-like states, other vibrations, Auger capture and light, so a real one can be far larger. The carrier is taken to be in its band, though many oxides trap holes by themselves. A host's atom between the sites, with an empty site beside it, has sometimes just swung aside by about 1 Å, with its bonds whole. A small v is a vacancy.", "notes_with_values_in_HSE06_unless_they_name_another_method": ["Some of these results are doubtful; see the notes after them."], "band_gap_eV": {"HSE06": 7.82, "DD-r²SCAN": 10.58, "HISS": 8.97, "r²SCAN": 6.61}, "level_above_valence_band_eV": {"HSE06": 3.44, "DD-r²SCAN": 5.23, "HISS": 4.01, "r²SCAN": 2.75}, "distance_between_the_minima_u½Å": {"HSE06": 3.32, "DD-r²SCAN": 2.15, "HISS": 2.98, "r²SCAN": 1.21}, "longest_move_of_an_atom_Å": {"HSE06": 0.37, "DD-r²SCAN": 0.33, "HISS": 0.28, "r²SCAN": 0.07}, "part_of_each_relaxation_energy_from_ions_beyond_the_cell_eV": 0.33, "states": [{"charge": -1, "net_spin_μB": 1, "structure_in_HSE06": "One Be lies on a 4-fold site of Si, with 4 O at 1.55 to 1.65 Å.", "relaxation_energy_eV": {"HSE06": 0.94, "DD-r²SCAN": 1.53, "HISS": 1.28, "r²SCAN": 0.7}, "phonon_energy_meV": {"HSE06": 28, "DD-r²SCAN": 44, "HISS": 34, "r²SCAN": 46}, "Huang_Rhys_factor": {"HSE06": 24.0, "DD-r²SCAN": 30.0, "HISS": 30.0, "r²SCAN": 11.0}}, {"charge": -2, "net_spin_μB": 0, "structure_in_HSE06": "One Be lies on a 4-fold site of Si, with 4 O at 1.62 to 1.63 Å.", "relaxation_energy_eV": {"HSE06": 1.62, "DD-r²SCAN": 1.9, "HISS": 1.9, "r²SCAN": 0.74}, "phonon_energy_meV": {"HSE06": 31, "DD-r²SCAN": 65, "HISS": 40, "r²SCAN": 49}, "Huang_Rhys_factor": {"HSE06": 44.0, "DD-r²SCAN": 27.0, "HISS": 42.0, "r²SCAN": 11.0}}], "electron_capture": {"reaction": "Be_Si(-1) + e⁻ → Be_Si(-2)", "centre": "repulsive", "energy_released_eV": {"HSE06": 4.38, "DD-r²SCAN": 5.35, "HISS": 4.97, "r²SCAN": 3.86}, "barrier_on_the_curves_eV": {"r²SCAN": "over 2.5"}, "Marcus's_barrier_eV": {"HSE06": 1.88, "DD-r²SCAN": 1.92, "HISS": 1.8, "r²SCAN": "over 2.5"}, "emitted_light_eV": {"HSE06": 2.76, "DD-r²SCAN": 3.44, "HISS": 3.07, "r²SCAN": 3.12}, "its_width_at_0_K_eV": {"HSE06": 0.7, "DD-r²SCAN": 0.79, "HISS": 0.75, "r²SCAN": 0.58}, "absorbed_light_that_frees_the_carrier_eV": {"HSE06": 5.32, "DD-r²SCAN": 6.88, "HISS": 6.25, "r²SCAN": 4.57}, "doubts_on_the_cross_section": "A point charge overstates the repulsion of so heavy or weakly screened a carrier.", "direct_multiphonon_cross_section_at_300_K_cm²": {"HSE06": "under 1e-24", "HISS": "under 1e-24"}, "in_HSE06": {"coupling_eV_per_u½Å": 0.007, "coupling_taken_at": "Be_Si(-2)", "Sommerfeld_factor_at_300_K": 3.5e-05}}, "hole_capture": {"reaction": "Be_Si(-2) + h⁺ → Be_Si(-1)", "centre": "attractive", "energy_released_eV": {"HSE06": 3.44, "DD-r²SCAN": 5.23, "HISS": 4.01, "r²SCAN": 2.75}, "barrier_rests_on_an_extended_curve_in": "DD-r²SCAN and HISS", "barrier_on_the_curves_eV": {"HSE06": "not found, as the level stops moving", "DD-r²SCAN": "over 2.5"}, "Marcus's_barrier_eV": {"HSE06": 0.91, "DD-r²SCAN": 1.8, "HISS": 0.92, "r²SCAN": 1.41}, "emitted_light_eV": {"HSE06": 2.5, "DD-r²SCAN": 3.7, "HISS": 2.73, "r²SCAN": 2.04}, "its_width_at_0_K_eV": {"HSE06": 0.5, "r²SCAN": 0.56}, "absorbed_light_that_frees_the_carrier_eV": {"HSE06": 5.06, "DD-r²SCAN": 7.14, "HISS": 5.9, "r²SCAN": 3.49}, "doubts_on_the_cross_section": "An attractive centre often captures much faster through its hydrogen-like states.", "direct_multiphonon_cross_section_at_300_K_cm²": {"HISS": 4.9e-21}, "in_HSE06": {"coupling_eV_per_u½Å": 0.0072, "coupling_taken_at": "Be_Si(-1)", "Sommerfeld_factor_at_300_K": 130.0}}, "agreement_between_methods": {"the_level_lies": {"in the gap's lower half": "HSE06, DD-r²SCAN, HISS and r²SCAN"}, "the_lower_barrier_on_the_curves_is": {"the electron's": "DD-r²SCAN", "the hole's": "HISS and r²SCAN"}, "the_electron's_capture_is": {"inverted": "HSE06, DD-r²SCAN, HISS and r²SCAN"}, "the_hole's_capture_is": {"inverted": "HSE06, DD-r²SCAN, HISS and r²SCAN"}, "range_of_λ_among_the_hybrids_as_percent_of_its_mean": 29}, "atoms_in_HSE06": {"orbital_that_takes_the_carrier": "By Löwdin's projections at x = 0.5 and one k-point, which can make like atoms differ, it has 42% on O3 (mostly p) and 40% on O4 (mostly p), and 0% on the half of the atoms that is furthest from the defect.", "bonds_and_near_distances_that_change_most_Å_from_-1_to_-2": ["O3–O4 2.27 → 2.66", "O2–Be1 1.553 → 1.628", "O3–Si1 1.621 → 1.547", "O1–Be1 1.546 → 1.618", "Si2–O4 1.604 → 1.547", "Si2–O6 1.616 → 1.650", "O5–Si2 1.609 → 1.642"], "columns": "atom | place at x = 0, in Å from the defect's middle | move to x = 1, in Å | moments at x = 0 and 1, in μB | Bader charges likewise", "nearest_atoms": ["Be1 | 0.00 0.00 0.00 | -0.15 0.08 0.11 | 0.01 0.00 | 1.76 1.77", "O1 | 1.36 0.21 0.70 | 0.00 0.08 -0.06 | 0.00 0.00 | -1.67 -1.66", "O2 | -0.07 -1.00 -1.19 | -0.10 0.00 0.07 | 0.00 0.00 | -1.67 -1.66", "O3 | -0.74 1.42 -0.37 | 0.00 0.07 -0.06 | 0.43 0.00 | -1.28 -1.66", "O4 | -1.23 -0.28 1.07 | 0.16 -0.20 0.26 | 0.46 0.00 | -1.26 -1.66", "Si1 | -1.63 1.98 -1.59 | 0.05 0.03 -0.02 | 0.03 0.00 | 3.33 3.33", "Si2 | -2.63 -0.12 1.84 | 0.13 -0.12 0.04 | 0.02 0.00 | 3.34 3.33", "O5 | -3.74 0.38 0.78 | 0.12 -0.13 0.00 | 0.00 0.00 | -1.68 -1.68", "O6 | -2.56 0.94 3.05 | -0.02 -0.05 0.03 | 0.00 0.00 | -1.68 -1.68"]}, "curves_in_HSE06": {"columns": "x | Q in u½Å | the cell's energy in eV above its own minimum, of Be_Si(-1) | of Be_Si(-2). Brackets mark a point that the curve leaves out, as one charge's electrons are changing their state there or before it, and a dash one that wasn't obtained.", "points": ["-1.47 | -4.86 | 2.615 | (8.197)", "-1.10 | -3.64 | 1.414 | 5.933", "-0.74 | -2.45 | 0.614 | 4.008", "-0.38 | -1.26 | 0.156 | 2.483", "0.00 | 0.00 | 0.000 | 1.286", "0.25 | 0.83 | 0.062 | 0.718", "0.50 | 1.66 | 0.230 | 0.317", "0.75 | 2.49 | 0.416 | 0.079", "1.00 | 3.32 | 0.608 | 0.000", "1.33 | 4.42 | 0.987 | 0.139", "1.69 | 5.60 | 1.623 | 0.600", "2.05 | 6.81 | (2.549) | 1.401", "2.43 | 8.07 | – | 2.602"]}, "host_crystal": {"primitive_cell_Å": ["4.9192 0.0000 0.0000", "-2.4596 4.2602 0.0000", "0.0000 0.0000 5.4160"], "supercell_matrix": [[-2, 1, 0], [-2, -3, 0], [2, 1, 2]], "nearest_image_Å": 13, "means_over_directions_in_r²SCAN": {"optical_permittivity": 2.4, "static_permittivity": 4.5, "mean_longitudinal_optical_phonon_meV": 124}, "masses_of_one_band_and_valley_in_HSE06": {"electron": {"density_of_states": 0.49, "harmonic_mean": 0.49}, "hole": {"density_of_states": 4.2, "harmonic_mean": 3.0}}}, "notes_on_the_results": {"notes_with_values_in_HSE06_unless_they_name_another_method": ["In HSE06 the level stops moving along the line before it reaches the valence band. An excited state, which an extended curve may follow, or other motions could still take it there, so this doesn't show that holes are captured slowly.", "In HSE06 the carrier moves to other atoms on the way to the valence band, and the curves follow it. Its first orbital might still reach the band.", "In DD-r²SCAN and r²SCAN an atom ended over 0.25 Å from its start, so the values are for another structure than HSE06's.", "In DD-r²SCAN and HISS the carrier changes its orbital on the defect between the minima. The curves keep to one orbital, so barriers beyond that change are less sure.", "A level that involves a strongly relaxed state can depend on the cell. "]}, "run_times": ["HSE06 relaxation and search for lower electronic states in our DFT code, 3 runs (144 atoms): 15 to 19 s each on one H200.", "HSE06 in our DFT code: both charges' relaxations, the points of both curves, and the searches for lower electronic states (144 atoms): 140 s on one H200.", "HSE06 relaxation of the perfect supercell, and band edges in the primitive cell, in our DFT code (144 atoms): 15 s on one H200.", "HSE06 electron–phonon couplings with the band edges in our DFT code (144 atoms): 112 s on one H200.", "DD-r²SCAN in our DFT code: both charges' relaxations, the points of both curves, and the searches for lower electronic states (144 atoms): 272 s on one H200.", "DD-r²SCAN relaxation of the perfect supercell, and band edges in the primitive cell, in our DFT code (144 atoms): 14 s on one H200.", "HISS in our DFT code: both charges' relaxations, the points of both curves, and the searches for lower electronic states (144 atoms): 190 s on one H100.", "HISS relaxation of the perfect supercell, and band edges in the primitive cell, in our DFT code (144 atoms): 24 s on one H200.", "r²SCAN in our DFT code: both charges' relaxations, the points of both curves, and the searches for lower electronic states (144 atoms): 408 s on 32 vCPUs (AMD EPYC).", "r²SCAN relaxation of the perfect supercell, and band edges in the primitive cell, in our DFT code (144 atoms): 10 s on 32 vCPUs (AMD EPYC)."]}